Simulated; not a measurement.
{"material": "amorphous Ca₀.₅Si₀.₅O₁.₂₉N₀.₁₄ on 4H-SiC", "family": "amorphous insulators on GaN and silicon carbide", "design": {"channel": "4H-SiC", "host": "Si", "guest": "Ca", "share": 0.5, "nitrogen": 0.1}, "what": "one periodic stack of amorphous Ca₀.₅Si₀.₅O₁.₂₉N₀.₁₄ and 4H-SiC(0001), with two interfaces", "formula": "Ca23C120H24N8O69Si143", "method": "Quenched from the melt with the learned potential PET-MAD, and partly relaxed in r²SCAN with the channel's inner planes held. The barriers use this stack's line-up, HSE06 edges for the channel, and dielectric-dependent PBE0 edges for the vibrating glass. The channel is two mirrored halves, whose backs are capped with hydrogen and face each other across a gap.", "check_against_measurements": {"summary": "Barriers for holes were compared with 18 photoemission values from three groups, mostly of simple oxides on GaN. A change of insulator within one group's values was 0.63 eV off, against 1.03 eV for predicting no change, but among the metal oxides alone it was hardly better than predicting no change. Barriers for electrons failed the same check (1.6 eV off, no better than no change), and oxynitrides, the interface's own dipole and the other properties are unchecked.", "properties": {"barrier for holes": {"bar": "missed, with an error in a change of 0.63 eV, where 0.5 was allowed and predicting no change gives 1.03", "least_change_taken_as_resolved": "0.65 eV"}}, "failed": {"barrier for electrons": "an error in a change of 1.63 eV, against a bar of 0.50 and 1.60 for predicting no change"}}, "known_limit": "Against 12 measured cases on GaN and SiC, ten of this method's conduction edges were within about 0.8 eV, as often high as low. MgO's was about 3 eV too low, and that of an oxide of Al and Ti 1.5 eV too high. So a change in the barrier for electrons between insulators was no better than predicting none.", "caveats": ["By our own rule, a cell is partly crystallised if its cations' strongest Bragg peak is over half a perfect crystal's. Glassy ones have 0.15 to 0.4 of it, and some lie between.", "The hybrid's gaps of these glasses can miss those of real films by about 2 eV either way. Silica's is 9.9 eV against a measured 8.9 (Afanas'ev and Stesmans, 2000), and MgO's barriers on GaN are 2.3 eV for holes and 0.1 for electrons, against a measured 1.2 and 2.8 (Supardan and colleagues, 2019)."], "against_photoemission": "This very pair wasn't compared. In the check's SiO₂ on 4H-SiC, the insulator's conduction edge over the channel's valence edge is 0.13 eV above one group's measured value, and the barrier for holes is 0.88 eV above one group's measured value. Nitrogen moves the valence edge, and this design may miss by another amount.", "quench_ps": 13.8, "partly_crystallised": false, "strongest_bragg_peak_of_the_cations": 0.232, "barriers_ev": {"electrons": 1.457, "holes": 2.097}, "r2scan_gap_at_one_k_point_ev": 2.222, "largest_force_left_ev_angstrom": 0.283, "structure_from_learned_potential": {"lattice_angstrom": [[9.228, 5.328, 0.0], [-9.228, 5.328, 0.0], [0.0, 0.0, 47.838]], "sites_fractional": [["Si", 0.9992, 0.5018, 0.5721], ["Si", 0.1652, 0.8374, 0.5725], ["Si", 0.9985, 0.0019, 0.5703], ["Si", 0.1619, 0.3321, 0.5744], ["Si", 0.3342, 0.6715, 0.5721], ["Si", 0.328, 0.166, 0.5724], ["Si", 0.5019, 0.5021, 0.5728], ["Si", 0.6599, 0.8371, 0.5736], ["Si", 0.4991, 0.0031, 0.5711], ["Si", 0.6683, 0.337, 0.5728], ["Si", 0.8333, 0.6705, 0.5707], ["Si", 0.8322, 0.1737, 0.5745], ["C", 0.1659, 0.6701, 0.5605], ["C", 0.3312, 0.002, 0.5593], ["C", 0.1653, 0.1691, 0.5588], ["C", 0.333, 0.5014, 0.5613], ["C", 0.4982, 0.8357, 0.5582], ["C", 0.4981, 0.3332, 0.5606], ["C", 0.6647, 0.6712, 0.5599], ["C", 0.8297, 0.0027, 0.5611], ["C", 0.6656, 0.1703, 0.5596], ["C", 0.8333, 0.503, 0.5586], ["C", 0.9995, 0.8349, 0.5586], ["C", 0.9998, 0.3359, 0.5595], ["Si", 0.1664, 0.6672, 0.5203], ["Si", 0.3328, 0.0004, 0.5199], ["Si", 0.1666, 0.1675, 0.5198], ["Si", 0.3332, 0.5, 0.5208], ["Si", 0.5, 0.8335, 0.5196], ["Si", 0.4996, 0.3329, 0.5204], ["Si", 0.6658, 0.6677, 0.5202], ["Si", 0.8322, 0.0007, 0.5206], ["Si", 0.667, 0.1678, 0.5203], ["Si", 0.8333, 0.4999, 0.5197], ["Si", 0.0001, 0.8333, 0.5195], ["Si", 0.9998, 0.3334, 0.5204], ["C", 0.1667, 0.5, 0.5072], ["C", 0.3333, 0.8333, 0.5072], ["C", 0.1667, 1.0, 0.5072], ["C", 0.3333, 0.3333, 0.5072], ["C", 0.5, 0.6667, 0.5072], ["C", 0.5, 0.1667, 0.5072], ["C", 0.6667, 0.5, 0.5072], ["C", 0.8333, 0.8333, 0.5072], ["C", 0.6667, 1.0, 0.5072], ["C", 0.8333, 0.3333, 0.5072], ["C", 0.0, 0.6667, 0.5072], ["C", 0.0, 0.1667, 0.5072], ["Si", 0.1667, 0.5, 0.4676], ["Si", 0.3333, 0.8333, 0.4676], ["Si", 0.1667, 1.0, 0.4676], ["Si", 0.3333, 0.3333, 0.4676], ["Si", 0.5, 0.6667, 0.4676], ["Si", 0.5, 0.1667, 0.4676], ["Si", 0.6667, 0.5, 0.4676], ["Si", 0.8333, 0.8333, 0.4676], ["Si", 0.6667, 1.0, 0.4676], ["Si", 0.8333, 0.3333, 0.4676], ["Si", 0.0, 0.6667, 0.4676], ["Si", 0.0, 0.1667, 0.4676], ["C", 0.1667, 0.6667, 0.4544], ["C", 0.3333, 0.0, 0.4544], ["C", 0.1667, 0.1667, 0.4544], ["C", 0.3333, 0.5, 0.4544], ["C", 0.5, 0.8333, 0.4544], ["C", 0.5, 0.3333, 0.4544], ["C", 0.6667, 0.6667, 0.4544], ["C", 0.8333, 0.0, 0.4544], ["C", 0.6667, 0.1667, 0.4544], ["C", 0.8333, 0.5, 0.4544], ["C", 0.0, 0.8333, 0.4544], ["C", 0.0, 0.3333, 0.4544], ["Si", 0.1667, 0.6667, 0.4149], ["Si", 0.3333, 0.0, 0.4149], ["Si", 0.1667, 0.1667, 0.4149], ["Si", 0.3333, 0.5, 0.4149], ["Si", 0.5, 0.8333, 0.4149], ["Si", 0.5, 0.3333, 0.4149], ["Si", 0.6667, 0.6667, 0.4149], ["Si", 0.8333, 0.0, 0.4149], ["Si", 0.6667, 0.1667, 0.4149], ["Si", 0.8333, 0.5, 0.4149], ["Si", 0.0, 0.8333, 0.4149], ["Si", 0.0, 0.3333, 0.4149], ["C", 1.0, 0.5, 0.4019], ["C", 0.1667, 0.8333, 0.4019], ["C", 0.0, 0.0, 0.4019], ["C", 0.1667, 0.3333, 0.4019], ["C", 0.3333, 0.6667, 0.4019], ["C", 0.3333, 0.1667, 0.4019], ["C", 0.5, 0.5, 0.4019], ["C", 0.6667, 0.8333, 0.4019], ["C", 0.5, 1.0, 0.4019], ["C", 0.6667, 0.3333, 0.4019], ["C", 0.8333, 0.6667, 0.4019], ["C", 0.8333, 0.1667, 0.4019], ["Si", 1.0, 0.5, 0.3623], ["Si", 0.1667, 0.8333, 0.3623], ["Si", 0.0, 0.0, 0.3623], ["Si", 0.1667, 0.3333, 0.3623], ["Si", 0.3333, 0.6667, 0.3623], ["Si", 0.3333, 0.1667, 0.3623], ["Si", 0.5, 0.5, 0.3623], ["Si", 0.6667, 0.8333, 0.3623], ["Si", 0.5, 1.0, 0.3623], ["Si", 0.6667, 0.3333, 0.3623], ["Si", 0.8333, 0.6667, 0.3623], ["Si", 0.8333, 0.1667, 0.3623], ["C", 0.1667, 0.6667, 0.3491], ["C", 0.3333, 0.0, 0.3491], ["C", 0.1667, 0.1667, 0.3491], ["C", 0.3333, 0.5, 0.3491], ["C", 0.5, 0.8333, 0.3491], ["C", 0.5, 0.3333, 0.3491], ["C", 0.6667, 0.6667, 0.3491], ["C", 0.8333, 0.0, 0.3491], ["C", 0.6667, 0.1667, 0.3491], ["C", 0.8333, 0.5, 0.3491], ["C", 0.0, 0.8333, 0.3491], ["C", 0.0, 0.3333, 0.3491], ["H", 0.1667, 0.6667, 0.3268], ["H", 0.3333, 0.0, 0.3268], ["H", 0.1667, 0.1667, 0.3268], ["H", 0.3333, 0.5, 0.3268], ["H", 0.5, 0.8333, 0.3268], ["H", 0.5, 0.3333, 0.3268], ["H", 0.6667, 0.6667, 0.3268], ["H", 0.8333, 0.0, 0.3268], ["H", 0.6667, 0.1667, 0.3268], ["H", 0.8333, 0.5, 0.3268], ["H", 0.0, 0.8333, 0.3268], ["H", 0.0, 0.3333, 0.3268], ["Si", 0.9992, 0.5007, 0.9991], ["Si", 0.1688, 0.8347, 0.9965], ["Si", 0.0044, 0.0084, 0.9985], ["Si", 0.1681, 0.3427, 0.9983], ["Si", 0.3418, 0.6716, 0.0019], ["Si", 0.3351, 0.1683, 0.9983], ["Si", 0.5008, 0.5012, 0.0025], ["Si", 0.6702, 0.8365, 0.0025], ["Si", 0.5022, 0.0016, 0.9973], ["Si", 0.6671, 0.3373, 0.0012], ["Si", 0.8354, 0.6701, 0.0016], ["Si", 0.8347, 0.1705, 0.9973], ["C", 0.1697, 0.6686, 0.0115], ["C", 0.3344, 0.0003, 0.0115], ["C", 0.1704, 0.1741, 0.012], ["C", 0.3353, 0.5028, 0.014], ["C", 0.5041, 0.8391, 0.014], ["C", 0.5004, 0.3341, 0.0136], ["C", 0.669, 0.6689, 0.0148], ["C", 0.8361, 0.0051, 0.0124], ["C", 0.6676, 0.1695, 0.0116], ["C", 0.8348, 0.5028, 0.0136], ["C", 0.0034, 0.8375, 0.0117], ["C", 0.9993, 0.3349, 0.0125], ["Si", 0.1672, 0.6673, 0.0519], ["Si", 0.3333, 0.9997, 0.0515], ["Si", 0.1673, 0.1681, 0.0518], ["Si", 0.333, 0.4998, 0.0531], ["Si", 0.5004, 0.8349, 0.053], ["Si", 0.4995, 0.3327, 0.0529], ["Si", 0.6673, 0.6671, 0.0536], ["Si", 0.8344, 0.0017, 0.0523], ["Si", 0.6667, 0.1669, 0.0519], ["Si", 0.8337, 0.5001, 0.0529], ["Si", 0.0013, 0.8346, 0.0519], ["Si", 0.9996, 0.3331, 0.052], ["C", 0.1667, 0.5, 0.0657], ["C", 0.3333, 0.8333, 0.0657], ["C", 0.1667, 1.0, 0.0657], ["C", 0.3333, 0.3333, 0.0657], ["C", 0.5, 0.6667, 0.0657], ["C", 0.5, 0.1667, 0.0657], ["C", 0.6667, 0.5, 0.0657], ["C", 0.8333, 0.8333, 0.0657], ["C", 0.6667, 1.0, 0.0657], ["C", 0.8333, 0.3333, 0.0657], ["C", 0.0, 0.6667, 0.0657], ["C", 0.0, 0.1667, 0.0657], ["Si", 0.1667, 0.5, 0.1053], ["Si", 0.3333, 0.8333, 0.1053], ["Si", 0.1667, 1.0, 0.1053], ["Si", 0.3333, 0.3333, 0.1053], ["Si", 0.5, 0.6667, 0.1053], ["Si", 0.5, 0.1667, 0.1053], ["Si", 0.6667, 0.5, 0.1053], ["Si", 0.8333, 0.8333, 0.1053], ["Si", 0.6667, 1.0, 0.1053], ["Si", 0.8333, 0.3333, 0.1053], ["Si", 0.0, 0.6667, 0.1053], ["Si", 0.0, 0.1667, 0.1053], ["C", 0.1667, 0.6667, 0.1184], ["C", 0.3333, 0.0, 0.1184], ["C", 0.1667, 0.1667, 0.1184], ["C", 0.3333, 0.5, 0.1184], ["C", 0.5, 0.8333, 0.1184], ["C", 0.5, 0.3333, 0.1184], ["C", 0.6667, 0.6667, 0.1184], ["C", 0.8333, 0.0, 0.1184], ["C", 0.6667, 0.1667, 0.1184], ["C", 0.8333, 0.5, 0.1184], ["C", 0.0, 0.8333, 0.1184], ["C", 0.0, 0.3333, 0.1184], ["Si", 0.1667, 0.6667, 0.1579], ["Si", 0.3333, 0.0, 0.1579], ["Si", 0.1667, 0.1667, 0.1579], ["Si", 0.3333, 0.5, 0.1579], ["Si", 0.5, 0.8333, 0.1579], ["Si", 0.5, 0.3333, 0.1579], ["Si", 0.6667, 0.6667, 0.1579], ["Si", 0.8333, 0.0, 0.1579], ["Si", 0.6667, 0.1667, 0.1579], ["Si", 0.8333, 0.5, 0.1579], ["Si", 0.0, 0.8333, 0.1579], ["Si", 0.0, 0.3333, 0.1579], ["C", 1.0, 0.5, 0.1709], ["C", 0.1667, 0.8333, 0.1709], ["C", 0.0, 0.0, 0.1709], ["C", 0.1667, 0.3333, 0.1709], ["C", 0.3333, 0.6667, 0.1709], ["C", 0.3333, 0.1667, 0.1709], ["C", 0.5, 0.5, 0.1709], ["C", 0.6667, 0.8333, 0.1709], ["C", 0.5, 1.0, 0.1709], ["C", 0.6667, 0.3333, 0.1709], ["C", 0.8333, 0.6667, 0.1709], ["C", 0.8333, 0.1667, 0.1709], ["Si", 1.0, 0.5, 0.2105], ["Si", 0.1667, 0.8333, 0.2105], ["Si", 0.0, 0.0, 0.2105], ["Si", 0.1667, 0.3333, 0.2105], ["Si", 0.3333, 0.6667, 0.2105], ["Si", 0.3333, 0.1667, 0.2105], ["Si", 0.5, 0.5, 0.2105], ["Si", 0.6667, 0.8333, 0.2105], ["Si", 0.5, 1.0, 0.2105], ["Si", 0.6667, 0.3333, 0.2105], ["Si", 0.8333, 0.6667, 0.2105], ["Si", 0.8333, 0.1667, 0.2105], ["C", 0.1667, 0.6667, 0.2237], ["C", 0.3333, 0.0, 0.2237], ["C", 0.1667, 0.1667, 0.2237], ["C", 0.3333, 0.5, 0.2237], ["C", 0.5, 0.8333, 0.2237], ["C", 0.5, 0.3333, 0.2237], ["C", 0.6667, 0.6667, 0.2237], ["C", 0.8333, 0.0, 0.2237], ["C", 0.6667, 0.1667, 0.2237], ["C", 0.8333, 0.5, 0.2237], ["C", 0.0, 0.8333, 0.2237], ["C", 0.0, 0.3333, 0.2237], ["H", 0.1667, 0.6667, 0.2461], ["H", 0.3333, 0.0, 0.2461], ["H", 0.1667, 0.1667, 0.2461], ["H", 0.3333, 0.5, 0.2461], ["H", 0.5, 0.8333, 0.2461], ["H", 0.5, 0.3333, 0.2461], ["H", 0.6667, 0.6667, 0.2461], ["H", 0.8333, 0.0, 0.2461], ["H", 0.6667, 0.1667, 0.2461], ["H", 0.8333, 0.5, 0.2461], ["H", 0.0, 0.8333, 0.2461], ["H", 0.0, 0.3333, 0.2461], ["O", 0.3739, 0.6734, 0.9672], ["O", 0.872, 0.3854, 0.6539], ["O", 0.3946, 0.8103, 0.7353], ["Si", 0.3751, 0.2568, 0.71], ["Ca", 0.8171, 0.5344, 0.8726], ["Si", 0.0618, 0.6859, 0.8279], ["O", 0.8068, 0.9003, 0.67], ["O", 0.6343, 0.8671, 0.8689], ["Ca", 0.6462, 0.3785, 0.6847], ["O", 0.9906, 0.4969, 0.6068], ["O", 0.2471, 0.7561, 0.886], ["O", 0.1695, 0.8489, 0.843], ["Ca", 0.4546, 0.5412, 0.8017], ["Ca", 0.6839, 0.9824, 0.9336], ["N", 0.0623, 0.5494, 0.8466], ["O", 0.9881, 0.4987, 0.9653], ["O", 0.1157, 0.0052, 0.6515], ["Si", 0.6917, 0.8493, 0.6956], ["Si", 0.1235, 0.5819, 0.88], ["O", 0.3433, 0.1724, 0.9645], ["O", 0.5833, 0.2443, 0.7744], ["Si", 0.3178, 0.8797, 0.8607], ["O", 0.2057, 0.4931, 0.8909], ["N", 0.5183, 0.5179, 0.9661], ["Ca", 0.8294, 0.8176, 0.8147], ["O", 0.7654, 0.2721, 0.702], ["O", 0.9918, 0.5335, 0.9026], ["Ca", 0.1924, 0.2079, 0.9386], ["Ca", 0.3236, 0.3558, 0.6393], ["Ca", 0.1929, 0.6394, 0.6483], ["O", 0.5292, 0.4976, 0.6074], ["O", 0.0115, 0.9957, 0.6044], ["O", 0.8329, 0.9651, 0.7824], ["Si", 0.6655, 0.5106, 0.9548], ["O", 0.1741, 0.3705, 0.9646], ["O", 0.8266, 0.1708, 0.9632], ["Ca", 0.9792, 0.0808, 0.7117], ["Si", 0.1542, 0.9998, 0.6201], ["Ca", 0.6886, 0.6235, 0.7371], ["N", 0.8302, 0.1952, 0.6093], ["O", 0.6677, 0.3655, 0.9657], ["O", 0.0087, 0.0199, 0.9649], ["Ca", 0.8265, 0.341, 0.9359], ["Si", 0.0178, 0.6315, 0.7072], ["Ca", 0.3422, 0.0066, 0.9349], ["O", 0.6599, 0.1697, 0.904], ["O", 0.1643, 0.8286, 0.9622], ["N", 0.6951, 0.3673, 0.609], ["O", 0.4115, 0.8357, 0.8402], ["Si", 0.3581, 0.6522, 0.7435], ["N", 0.4145, 0.3826, 0.6847], ["O", 0.9261, 0.4714, 0.7723], ["O", 0.4975, 0.6596, 0.759], ["Si", 0.781, 0.8612, 0.8792], ["Si", 0.3138, 0.4471, 0.8724], ["O", 0.7868, 0.852, 0.7233], ["O", 0.6378, 0.9591, 0.7041], ["Ca", 0.977, 0.8539, 0.9354], ["O", 0.8505, 0.5984, 0.7056], ["O", 0.978, 0.2316, 0.6779], ["O", 0.2139, 0.5665, 0.7647], ["O", 0.4321, 0.152, 0.6987], ["Si", 0.4005, 0.5318, 0.6893], ["Si", 0.5789, 0.1723, 0.8763], ["O", 0.6748, 0.3045, 0.8558], ["Ca", 0.922, 0.0877, 0.6395], ["Si", 0.4861, 0.8474, 0.6209], ["Si", 0.6869, 0.5191, 0.62], ["Ca", 0.6382, 0.9084, 0.7534], ["O", 0.1222, 0.7129, 0.7955], ["O", 0.347, 0.6969, 0.6064], ["O", 0.1594, 0.321, 0.6077], ["O", 0.6436, 0.5109, 0.781], ["O", 0.8925, 0.6455, 0.8279], ["O", 0.0831, 0.688, 0.7386], ["Si", 0.5157, 0.7668, 0.8452], ["Si", 0.5163, 0.6697, 0.9538], ["O", 0.4382, 0.8447, 0.652], ["Si", 0.9112, 0.3332, 0.6844], ["O", 0.8153, 0.6531, 0.9663], ["O", 0.4927, 0.987, 0.605], ["O", 0.8356, 0.9299, 0.9092], ["O", 0.8142, 0.2001, 0.7988], ["Ca", 0.1802, 0.5662, 0.9399], ["O", 0.1118, 0.7444, 0.6824], ["O", 0.5652, 0.6759, 0.6937], ["O", 0.5122, 0.3677, 0.7339], ["O", 0.6561, 0.8166, 0.9679], ["O", 0.71, 0.6776, 0.8798], ["O", 0.3684, 0.3251, 0.7809], ["O", 0.6782, 0.5183, 0.9208], ["O", 0.4004, 0.5894, 0.8501], ["Ca", 0.1899, 0.3237, 0.7565], ["O", 0.8212, 0.6647, 0.6051], ["O", 0.5994, 0.7638, 0.8177], ["O", 0.1602, 0.8575, 0.6073], ["O", 0.9085, 0.9306, 0.8559], ["O", 0.0303, 0.4868, 0.6991], ["O", 0.6307, 0.8411, 0.6082], ["Ca", 0.4186, 0.9376, 0.6953], ["O", 0.5079, 0.9941, 0.9634], ["Si", 0.9094, 0.1395, 0.783], ["Ca", 0.1691, 0.0726, 0.8675], ["Ca", 0.9126, 0.7628, 0.6655], ["Si", 0.5187, 0.3492, 0.7688], ["O", 0.0692, 0.2249, 0.7967], ["Ca", 0.7762, 0.278, 0.748], ["Si", 0.0819, 0.6089, 0.7681], ["O", 0.1986, 0.3033, 0.8555], ["O", 0.3014, 0.1444, 0.6072], ["O", 0.9283, 0.1849, 0.7491], ["O", 0.215, 0.1878, 0.7233], ["O", 0.1653, 0.0244, 0.9112], ["O", 0.3131, 0.5296, 0.7185], ["Ca", 0.7518, 0.3822, 0.8073], ["Ca", 0.0122, 0.304, 0.8342], ["N", 0.4088, 0.052, 0.871], ["Si", 0.8431, 0.3491, 0.6206], ["Si", 0.5711, 0.5743, 0.9029], ["O", 0.7077, 0.5503, 0.6521], ["N", 0.5298, 0.6867, 0.9199], ["O", 0.3174, 0.5409, 0.6621], ["N", 0.4336, 0.423, 0.8899]]}, "structure_after_r2scan": {"lattice_angstrom": [[9.228, 5.328, 0.0], [-9.228, 5.328, 0.0], [0.0, 0.0, 47.838]], "sites_fractional": [["Si", 0.9982, 0.4972, 0.5726], ["Si", 0.1634, 0.833, 0.5728], ["Si", 0.9974, 0.9993, 0.5708], ["Si", 0.1657, 0.3335, 0.5749], ["Si", 0.3344, 0.6678, 0.5724], ["Si", 0.3252, 0.1607, 0.5731], ["Si", 0.501, 0.4978, 0.5733], ["Si", 0.6613, 0.8337, 0.5734], ["Si", 0.4983, 0.9987, 0.5722], ["Si", 0.6674, 0.3318, 0.5731], ["Si", 0.8324, 0.6665, 0.5715], ["Si", 0.8327, 0.168, 0.5747], ["C", 0.1653, 0.6662, 0.561], ["C", 0.331, 0.9984, 0.5599], ["C", 0.1645, 0.1668, 0.5594], ["C", 0.3349, 0.5005, 0.5609], ["C", 0.4983, 0.833, 0.5587], ["C", 0.4964, 0.3286, 0.561], ["C", 0.6645, 0.6675, 0.5602], ["C", 0.8297, 0.999, 0.5608], ["C", 0.6649, 0.1655, 0.56], ["C", 0.8328, 0.4998, 0.559], ["C", 0.9982, 0.832, 0.5589], ["C", 0.0, 0.3327, 0.5598], ["Si", 0.1662, 0.6664, 0.5205], ["Si", 0.333, 0.9999, 0.5202], ["Si", 0.1665, 0.1673, 0.5202], ["Si", 0.3338, 0.5, 0.5208], ["Si", 0.5, 0.8331, 0.5198], ["Si", 0.4989, 0.3317, 0.5206], ["Si", 0.6658, 0.6671, 0.5203], ["Si", 0.8323, 0.0001, 0.5206], ["Si", 0.6666, 0.1668, 0.5205], ["Si", 0.8334, 0.4995, 0.52], ["Si", 0.9997, 0.8327, 0.5197], ["Si", 1.0, 0.3328, 0.5206], ["C", 0.1667, 0.5, 0.5072], ["C", 0.3333, 0.8333, 0.5072], ["C", 0.1667, 1.0, 0.5072], ["C", 0.3333, 0.3333, 0.5072], ["C", 0.5, 0.6667, 0.5072], ["C", 0.5, 0.1667, 0.5072], ["C", 0.6667, 0.5, 0.5072], ["C", 0.8333, 0.8333, 0.5072], ["C", 0.6667, 1.0, 0.5072], ["C", 0.8333, 0.3333, 0.5072], ["C", 0.0, 0.6667, 0.5072], ["C", 0.0, 0.1667, 0.5072], ["Si", 0.1667, 0.5, 0.4676], ["Si", 0.3333, 0.8333, 0.4676], ["Si", 0.1667, 1.0, 0.4676], ["Si", 0.3333, 0.3333, 0.4676], ["Si", 0.5, 0.6667, 0.4676], ["Si", 0.5, 0.1667, 0.4676], ["Si", 0.6667, 0.5, 0.4676], ["Si", 0.8333, 0.8333, 0.4676], ["Si", 0.6667, 1.0, 0.4676], ["Si", 0.8333, 0.3333, 0.4676], ["Si", 0.0, 0.6667, 0.4676], ["Si", 0.0, 0.1667, 0.4676], ["C", 0.1667, 0.6667, 0.4544], ["C", 0.3333, 0.0, 0.4544], ["C", 0.1667, 0.1667, 0.4544], ["C", 0.3333, 0.5, 0.4544], ["C", 0.5, 0.8333, 0.4544], ["C", 0.5, 0.3333, 0.4544], ["C", 0.6667, 0.6667, 0.4544], ["C", 0.8333, 0.0, 0.4544], ["C", 0.6667, 0.1667, 0.4544], ["C", 0.8333, 0.5, 0.4544], ["C", 0.0, 0.8333, 0.4544], ["C", 0.0, 0.3333, 0.4544], ["Si", 0.1667, 0.6667, 0.4149], ["Si", 0.3333, 0.0, 0.4149], ["Si", 0.1667, 0.1667, 0.4149], ["Si", 0.3333, 0.5, 0.4149], ["Si", 0.5, 0.8333, 0.4149], ["Si", 0.5, 0.3333, 0.4149], ["Si", 0.6667, 0.6667, 0.4149], ["Si", 0.8333, 0.0, 0.4149], ["Si", 0.6667, 0.1667, 0.4149], ["Si", 0.8333, 0.5, 0.4149], ["Si", 0.0, 0.8333, 0.4149], ["Si", 0.0, 0.3333, 0.4149], ["C", 1.0, 0.5, 0.4019], ["C", 0.1667, 0.8333, 0.4019], ["C", 0.0, 0.0, 0.4019], ["C", 0.1667, 0.3333, 0.4019], ["C", 0.3333, 0.6667, 0.4019], ["C", 0.3333, 0.1667, 0.4019], ["C", 0.5, 0.5, 0.4019], ["C", 0.6667, 0.8333, 0.4019], ["C", 0.5, 1.0, 0.4019], ["C", 0.6667, 0.3333, 0.4019], ["C", 0.8333, 0.6667, 0.4019], ["C", 0.8333, 0.1667, 0.4019], ["Si", 1.0, 0.5, 0.3623], ["Si", 0.1667, 0.8333, 0.3623], ["Si", 0.0, 0.0, 0.3623], ["Si", 0.1667, 0.3333, 0.3623], ["Si", 0.3333, 0.6667, 0.3623], ["Si", 0.3333, 0.1667, 0.3623], ["Si", 0.5, 0.5, 0.3623], ["Si", 0.6667, 0.8333, 0.3623], ["Si", 0.5, 1.0, 0.3623], ["Si", 0.6667, 0.3333, 0.3623], ["Si", 0.8333, 0.6667, 0.3623], ["Si", 0.8333, 0.1667, 0.3623], ["C", 0.1667, 0.6667, 0.3491], ["C", 0.3333, 0.0, 0.3491], ["C", 0.1667, 0.1667, 0.3491], ["C", 0.3333, 0.5, 0.3491], ["C", 0.5, 0.8333, 0.3491], ["C", 0.5, 0.3333, 0.3491], ["C", 0.6667, 0.6667, 0.3491], ["C", 0.8333, 0.0, 0.3491], ["C", 0.6667, 0.1667, 0.3491], ["C", 0.8333, 0.5, 0.3491], ["C", 0.0, 0.8333, 0.3491], ["C", 0.0, 0.3333, 0.3491], ["H", 0.1667, 0.6667, 0.3268], ["H", 0.3333, 0.0, 0.3268], ["H", 0.1667, 0.1667, 0.3268], ["H", 0.3333, 0.5, 0.3268], ["H", 0.5, 0.8333, 0.3268], ["H", 0.5, 0.3333, 0.3268], ["H", 0.6667, 0.6667, 0.3268], ["H", 0.8333, 0.0, 0.3268], ["H", 0.6667, 0.1667, 0.3268], ["H", 0.8333, 0.5, 0.3268], ["H", 0.0, 0.8333, 0.3268], ["H", 0.0, 0.3333, 0.3268], ["Si", 0.9987, 0.498, 0.999], ["Si", 0.1682, 0.833, 0.997], ["Si", 0.0032, 0.0049, 0.9985], ["Si", 0.1673, 0.3376, 0.9986], ["Si", 0.3402, 0.6683, 0.0016], ["Si", 0.3349, 0.1658, 0.9988], ["Si", 0.5003, 0.4985, 0.003], ["Si", 0.6682, 0.8327, 0.0025], ["Si", 0.502, 0.9989, 0.9981], ["Si", 0.6669, 0.3347, 0.002], ["Si", 0.8349, 0.6678, 0.0023], ["Si", 0.8338, 0.1674, 0.9977], ["C", 0.169, 0.6663, 0.0114], ["C", 0.3343, 0.9984, 0.0118], ["C", 0.1694, 0.1703, 0.0121], ["C", 0.3342, 0.5, 0.0139], ["C", 0.5027, 0.8354, 0.014], ["C", 0.4998, 0.3316, 0.0139], ["C", 0.6686, 0.6669, 0.015], ["C", 0.8348, 0.0017, 0.0123], ["C", 0.6675, 0.1674, 0.012], ["C", 0.8351, 0.5009, 0.0139], ["C", 0.0026, 0.8355, 0.012], ["C", 0.9993, 0.3325, 0.0124], ["Si", 0.1671, 0.6668, 0.0519], ["Si", 0.3332, 0.9993, 0.0516], ["Si", 0.167, 0.1673, 0.0518], ["Si", 0.3328, 0.4994, 0.053], ["Si", 0.5, 0.8341, 0.0529], ["Si", 0.4993, 0.3323, 0.0531], ["Si", 0.6672, 0.6669, 0.0536], ["Si", 0.834, 0.001, 0.0522], ["Si", 0.6667, 0.1665, 0.0521], ["Si", 0.834, 0.4999, 0.053], ["Si", 0.001, 0.8342, 0.052], ["Si", 0.9995, 0.3326, 0.0519], ["C", 0.1667, 0.5, 0.0657], ["C", 0.3333, 0.8333, 0.0657], ["C", 0.1667, 1.0, 0.0657], ["C", 0.3333, 0.3333, 0.0657], ["C", 0.5, 0.6667, 0.0657], ["C", 0.5, 0.1667, 0.0657], ["C", 0.6667, 0.5, 0.0657], ["C", 0.8333, 0.8333, 0.0657], ["C", 0.6667, 1.0, 0.0657], ["C", 0.8333, 0.3333, 0.0657], ["C", 0.0, 0.6667, 0.0657], ["C", 0.0, 0.1667, 0.0657], ["Si", 0.1667, 0.5, 0.1053], ["Si", 0.3333, 0.8333, 0.1053], ["Si", 0.1667, 1.0, 0.1053], ["Si", 0.3333, 0.3333, 0.1053], ["Si", 0.5, 0.6667, 0.1053], ["Si", 0.5, 0.1667, 0.1053], ["Si", 0.6667, 0.5, 0.1053], ["Si", 0.8333, 0.8333, 0.1053], ["Si", 0.6667, 1.0, 0.1053], ["Si", 0.8333, 0.3333, 0.1053], ["Si", 0.0, 0.6667, 0.1053], ["Si", 0.0, 0.1667, 0.1053], ["C", 0.1667, 0.6667, 0.1184], ["C", 0.3333, 0.0, 0.1184], ["C", 0.1667, 0.1667, 0.1184], ["C", 0.3333, 0.5, 0.1184], ["C", 0.5, 0.8333, 0.1184], ["C", 0.5, 0.3333, 0.1184], ["C", 0.6667, 0.6667, 0.1184], ["C", 0.8333, 0.0, 0.1184], ["C", 0.6667, 0.1667, 0.1184], ["C", 0.8333, 0.5, 0.1184], ["C", 0.0, 0.8333, 0.1184], ["C", 0.0, 0.3333, 0.1184], ["Si", 0.1667, 0.6667, 0.1579], ["Si", 0.3333, 0.0, 0.1579], ["Si", 0.1667, 0.1667, 0.1579], ["Si", 0.3333, 0.5, 0.1579], ["Si", 0.5, 0.8333, 0.1579], ["Si", 0.5, 0.3333, 0.1579], ["Si", 0.6667, 0.6667, 0.1579], ["Si", 0.8333, 0.0, 0.1579], ["Si", 0.6667, 0.1667, 0.1579], ["Si", 0.8333, 0.5, 0.1579], ["Si", 0.0, 0.8333, 0.1579], ["Si", 0.0, 0.3333, 0.1579], ["C", 1.0, 0.5, 0.1709], ["C", 0.1667, 0.8333, 0.1709], ["C", 0.0, 0.0, 0.1709], ["C", 0.1667, 0.3333, 0.1709], ["C", 0.3333, 0.6667, 0.1709], ["C", 0.3333, 0.1667, 0.1709], ["C", 0.5, 0.5, 0.1709], ["C", 0.6667, 0.8333, 0.1709], ["C", 0.5, 1.0, 0.1709], ["C", 0.6667, 0.3333, 0.1709], ["C", 0.8333, 0.6667, 0.1709], ["C", 0.8333, 0.1667, 0.1709], ["Si", 1.0, 0.5, 0.2105], ["Si", 0.1667, 0.8333, 0.2105], ["Si", 0.0, 0.0, 0.2105], ["Si", 0.1667, 0.3333, 0.2105], ["Si", 0.3333, 0.6667, 0.2105], ["Si", 0.3333, 0.1667, 0.2105], ["Si", 0.5, 0.5, 0.2105], ["Si", 0.6667, 0.8333, 0.2105], ["Si", 0.5, 1.0, 0.2105], ["Si", 0.6667, 0.3333, 0.2105], ["Si", 0.8333, 0.6667, 0.2105], ["Si", 0.8333, 0.1667, 0.2105], ["C", 0.1667, 0.6667, 0.2237], ["C", 0.3333, 0.0, 0.2237], ["C", 0.1667, 0.1667, 0.2237], ["C", 0.3333, 0.5, 0.2237], ["C", 0.5, 0.8333, 0.2237], ["C", 0.5, 0.3333, 0.2237], ["C", 0.6667, 0.6667, 0.2237], ["C", 0.8333, 0.0, 0.2237], ["C", 0.6667, 0.1667, 0.2237], ["C", 0.8333, 0.5, 0.2237], ["C", 0.0, 0.8333, 0.2237], ["C", 0.0, 0.3333, 0.2237], ["H", 0.1667, 0.6667, 0.2461], ["H", 0.3333, 0.0, 0.2461], ["H", 0.1667, 0.1667, 0.2461], ["H", 0.3333, 0.5, 0.2461], ["H", 0.5, 0.8333, 0.2461], ["H", 0.5, 0.3333, 0.2461], ["H", 0.6667, 0.6667, 0.2461], ["H", 0.8333, 0.0, 0.2461], ["H", 0.6667, 0.1667, 0.2461], ["H", 0.8333, 0.5, 0.2461], ["H", 0.0, 0.8333, 0.2461], ["H", 0.0, 0.3333, 0.2461], ["O", 0.37, 0.6655, 0.9666], ["O", 0.866, 0.361, 0.654], ["O", 0.3783, 0.7274, 0.7396], ["Si", 0.3831, 0.2073, 0.7108], ["Ca", 0.8042, 0.497, 0.8724], ["Si", 0.0468, 0.6304, 0.8262], ["O", 0.8155, 0.8616, 0.6834], ["O", 0.6431, 0.8453, 0.8641], ["Ca", 0.6482, 0.3374, 0.6804], ["O", 0.9875, 0.4857, 0.6075], ["O", 0.244, 0.709, 0.882], ["O", 0.1654, 0.796, 0.8385], ["Ca", 0.4461, 0.4475, 0.8102], ["Ca", 0.6835, 0.9751, 0.9344], ["N", 0.051, 0.4974, 0.8453], ["O", 0.9879, 0.4927, 0.9651], ["O", 0.1005, 0.9805, 0.6523], ["Si", 0.6889, 0.7927, 0.708], ["Si", 0.1152, 0.536, 0.8781], ["O", 0.3431, 0.1686, 0.965], ["O", 0.5795, 0.1707, 0.7748], ["Si", 0.3135, 0.8333, 0.8568], ["O", 0.1927, 0.4428, 0.8899], ["N", 0.5192, 0.5132, 0.9665], ["Ca", 0.8394, 0.7891, 0.8162], ["O", 0.7701, 0.2375, 0.7013], ["O", 0.9881, 0.4973, 0.9015], ["Ca", 0.194, 0.1993, 0.938], ["Ca", 0.3164, 0.3251, 0.6405], ["Ca", 0.2018, 0.6012, 0.6484], ["O", 0.5279, 0.4896, 0.6079], ["O", 0.0049, 0.9911, 0.6052], ["O", 0.8138, 0.9271, 0.7858], ["Si", 0.6668, 0.5065, 0.9556], ["O", 0.1737, 0.3595, 0.9648], ["O", 0.8245, 0.1654, 0.9635], ["Ca", 0.9939, 0.0557, 0.7095], ["Si", 0.1436, 0.9864, 0.6207], ["Ca", 0.7396, 0.5382, 0.7429], ["N", 0.8304, 0.1806, 0.6099], ["O", 0.6678, 0.3615, 0.9667], ["O", 0.0077, 0.0142, 0.9648], ["Ca", 0.8178, 0.3303, 0.9366], ["Si", 0.0225, 0.5945, 0.704], ["Ca", 0.3469, 0.0029, 0.9362], ["O", 0.6329, 0.1408, 0.9056], ["O", 0.1635, 0.8298, 0.963], ["N", 0.6937, 0.3563, 0.6096], ["O", 0.4154, 0.799, 0.8363], ["Si", 0.3128, 0.562, 0.7473], ["N", 0.4222, 0.3391, 0.6863], ["O", 0.8683, 0.4217, 0.762], ["O", 0.4038, 0.5357, 0.7714], ["Si", 0.7834, 0.8412, 0.8786], ["Si", 0.3199, 0.4178, 0.8732], ["O", 0.7459, 0.7461, 0.7357], ["O", 0.6499, 0.9148, 0.7185], ["Ca", 0.9796, 0.8467, 0.9359], ["O", 0.8549, 0.5558, 0.701], ["O", 0.9683, 0.1916, 0.6747], ["O", 0.1446, 0.4737, 0.7596], ["O", 0.4475, 0.1069, 0.7001], ["Si", 0.4004, 0.4843, 0.6925], ["Si", 0.5626, 0.1327, 0.8756], ["O", 0.6612, 0.2653, 0.8555], ["Ca", 0.8651, 0.0213, 0.6412], ["Si", 0.4907, 0.8396, 0.6214], ["Si", 0.6838, 0.5078, 0.6203], ["Ca", 0.5942, 0.7849, 0.7669], ["O", 0.0776, 0.6291, 0.7927], ["O", 0.3513, 0.6911, 0.607], ["O", 0.1778, 0.3396, 0.608], ["O", 0.6267, 0.4328, 0.7855], ["O", 0.8831, 0.6044, 0.8294], ["O", 0.0696, 0.6493, 0.7364], ["Si", 0.5195, 0.7313, 0.8424], ["Si", 0.5133, 0.6612, 0.9535], ["O", 0.4614, 0.8301, 0.6537], ["Si", 0.9127, 0.301, 0.6827], ["O", 0.8152, 0.6499, 0.967], ["O", 0.4911, 0.978, 0.6063], ["O", 0.8289, 0.9162, 0.9084], ["O", 0.849, 0.187, 0.7986], ["Ca", 0.1755, 0.5403, 0.9392], ["O", 0.1209, 0.7128, 0.6807], ["O", 0.5493, 0.64, 0.6974], ["O", 0.4999, 0.3084, 0.7378], ["O", 0.6511, 0.8091, 0.9678], ["O", 0.7105, 0.6579, 0.8801], ["O", 0.3611, 0.2309, 0.7875], ["O", 0.6848, 0.5115, 0.9218], ["O", 0.4077, 0.5633, 0.8526], ["Ca", 0.2115, 0.2613, 0.7598], ["O", 0.8182, 0.6564, 0.606], ["O", 0.5943, 0.7043, 0.8157], ["O", 0.1529, 0.8484, 0.6074], ["O", 0.9186, 0.9053, 0.8569], ["O", 0.0404, 0.4529, 0.6964], ["O", 0.6393, 0.84, 0.6086], ["Ca", 0.4309, 0.8852, 0.7008], ["O", 0.509, 0.9897, 0.9643], ["Si", 0.9194, 0.0988, 0.783], ["Ca", 0.1768, 0.0418, 0.8662], ["Ca", 0.9153, 0.7314, 0.6658], ["Si", 0.5083, 0.2717, 0.7717], ["O", 0.073, 0.1565, 0.7988], ["Ca", 0.7479, 0.1732, 0.7451], ["Si", 0.0372, 0.5399, 0.7631], ["O", 0.2282, 0.2808, 0.8528], ["O", 0.2925, 0.1329, 0.6083], ["O", 0.9516, 0.1435, 0.7498], ["O", 0.2202, 0.1302, 0.7232], ["O", 0.1684, 0.0138, 0.911], ["O", 0.3036, 0.4548, 0.7215], ["Ca", 0.7503, 0.3256, 0.8062], ["Ca", 0.0257, 0.2618, 0.8333], ["N", 0.3971, 0.0036, 0.8688], ["Si", 0.8419, 0.3348, 0.6204], ["Si", 0.5732, 0.5598, 0.9037], ["O", 0.701, 0.5315, 0.6526], ["N", 0.5283, 0.673, 0.9195], ["O", 0.3142, 0.4985, 0.666], ["N", 0.4373, 0.4002, 0.8931]]}, "definitions": "The barrier for holes is the channel's valence edge less the insulator's, and that for electrons is the insulator's conduction edge less the channel's. By our own rule, the glass's valence edge passes over one filled level for every 20 anions, which in oxides usually puts it 0.2 to 0.7 eV under the highest, and with nitrogen can put it further. Its conduction edge passes over up to as many empty levels that are spread over fewer than ten atoms.", "run_times": ["r²SCAN and HSE06 on the channel's crystal (8 atoms): 8 s on 16 vCPUs (Intel Xeon).", "melt, quench and vibrations of the glass with PET-MAD, 6 runs (117 atoms): 1,883 to 2,246 s each on 4 vCPUs (AMD EPYC).", "r²SCAN relaxation of the glass in the DFT code, 6 runs (117 atoms): 267 to 986 s each on 16 vCPUs (Intel Xeon).", "levels of the glass in the DFT code, once with HSE06 and twice with dielectric-dependent PBE0, 6 runs (117 atoms): 389 to 621 s each on 16 vCPUs (Intel Xeon).", "melt and quench of the insulator on the channel with PET-MAD, 10 runs (291 atoms): 505 to 1,709 s each on 16 vCPUs (AMD EPYC, Intel Xeon).", "r²SCAN relaxation of the stack in the DFT code, 10 runs (387 atoms): 194 to 575 s each on 16 vCPUs (Intel Xeon)."]}